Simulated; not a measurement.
{"subject": "Diffusion of one Rh adatom on monolayer 1T-HfS₂", "series": ["Adatoms on monolayer 1T-HfS₂, in which the adatom changes", "Rh adatoms on free-standing monolayers, in which the monolayer changes"], "substrate": "The cell has Hf₁₆S₃₂ and one adatom, in 14.53 × 14.53 Å at 60°, and is 18.4 Å high. The sheet is free-standing, with no atom held, and its unstrained r²SCAN+rVV10 lattice constant is 3.634 Å. The clean slab was relaxed in each semilocal method, also from one random shake, which found nothing lower by over 0.02 eV.", "method": {"r²SCAN+rVV10": "Plane-wave PAW in the DFT code, with a cutoff of 450 eV (the middle of a smooth one), 2 × 2 k-points centred on Γ, Gaussian smearing of 0.01 eV extrapolated to zero, and a dipole correction. Spin is collinear, with a free moment. Each site and saddle is converged to 0.03 eV/Å on DFT's own forces, and each saddle's DFT curvature along its path is negative or nearly zero, unless a doubt says otherwise. Forces had an SCF tolerance of 1e-6 eV an atom, which is looser than the default. Each energy had the default, and the program's search for lower electronic states.", "rev-vdW-DF2": "Converged in the same way at its own lattice constant (-0.1%), with a cutoff of 420 eV. Its points began at r²SCAN+rVV10's, and it had no search of its own for other sites or paths.", "PBEsol": "Converged in the same way at its own lattice constant (-1.0%), with a cutoff of 420 eV. Its points began at r²SCAN+rVV10's, and it had no search of its own for other sites or paths.", "HSE06+D3(BJ)": "Single points on r²SCAN+rVV10's structures, at 420 eV, with the search for lower electronic states. D3 has its published weights, under which its coefficients can jump along a path, so the barriers are HSE06's without it. Only each route's highest saddle was repeated.", "search": "The learned potential PET-MAD-S v1.6.0 and then PET-OMat-S v1.0.0, corrected to this case's 28 r²SCAN+rVV10 points, proposed the structures. From 8 unlike places it found 2 sites and traced 2 paths between sites. Exchange with the surface's atoms isn't covered. Every energy here is DFT's, but which sites a saddle joins, and the stability of each point in other directions, rest on that corrected potential.", "left_out": "The energies have no zero-point or thermal part, and no spin–orbit coupling. The cell is neutral, and the surface has no defects but those named."}, "known_errors": ["Against 87 measured barriers on flat faces, mostly of metals, r²SCAN+rVV10's median error is 26% (0.08 eV), more often too high than too low, which misses our mark of 20%. Between cases that share an adatom or a substrate and differ by over 0.1 eV, it has the right order in 169 of 186 pairs, with a mean error of 47% of the mean difference. The measurements have errors too, and those of different laboratories sometimes differ severalfold. Only 9 of them aren't on metals (Ge(001), Si(001), TiO2(110), graphene), and there the median error is 31% (0.09 eV), or 26% in PBEsol.", "Against 26 measured adsorption energies of metal atoms, nearly all on metals, r²SCAN+rVV10's median error is 26% (0.53 eV; always guessing the measured median gives 15%), and it binds too strongly in 21. That misses our mark of 10%.", "A harder search from other starts, begun on another potential, was made for 10 random cases of this sort. It changed 1 of 8 barriers by over 0.03 eV (+0.03 eV), and 1 more had a value in only one of the searches. Rearranged structures are only met by chance, and it met one over 0.1 eV below the usual search's lowest in none of those cases. In one its lowest site was 0.4 eV (15%) higher.", "In 5 random cases on sheets, a wider cell changed barriers by a mean of 0.01 eV (2% of their mean size) and at most 0.02 eV, and adsorption energies by a mean of 0.03 eV (1% of their mean size) and at most 0.08 eV. In 1 case the larger cell gave no barrier."], "meanings": "An adsorption energy is from the clean slab and the free atom, and is negative where the atom binds. A barrier for hopping is the highest saddle on the lowest route that was found from the adatom's lowest site to a copy of it, less that site's energy. A structure counts as rearranged, and not as a site, if an atom of the slab has left its place, or if the adatom lies over 2 Å below where it would touch the slab from above (by covalent radii).", "energies_eV": {"barrier for hopping, in the easiest direction": {"r²SCAN+rVV10": 0.839, "rev-vdW-DF2": 0.874, "PBEsol": 0.945, "HSE06": 0.863}, "adsorption energy": {"r²SCAN+rVV10": -4.204, "rev-vdW-DF2": -4.657, "PBEsol": -5.454, "HSE06+D3(BJ)": -3.944}}, "agreement_between_methods": ["The barrier for hopping spans 0.106 eV among these 4 methods, or 12% of their mean size.", "The adsorption energy spans 1.510 eV among these 4 methods, or 33% of their mean size.", "They agree on the sign of each energy that more than one of them gives."], "rates_per_second": {"about": "At 25, 100, 250 and 400 °C, for crossing one copy of that saddle from the site that its barrier counts from, by transition-state theory with no tunnelling or recrossing. Every method takes r²SCAN+rVV10's prefactors, which treat the adatom alone, on a held slab, as a quantum harmonic oscillator. The prefactors haven't been checked against measurements, and an error of 0.1 eV in a barrier changes a rate 49-fold at 25 °C and 5.6-fold at 400 °C.", "hopping, in the easiest direction": {"prefactor": "3.6e12, 3.6e12, 3.6e12, 3.6e12 (from vibrations of 4.3, 4.5 and 5.1 THz at the site, and 4.3 and 6.6 THz across the saddle)", "r²SCAN+rVV10": "2.4e-2, 1.7e1, 3.0e4, 1.9e6", "rev-vdW-DF2": "6.1e-3, 5.6e0, 1.4e4, 1.0e6", "PBEsol": "3.8e-4, 6.2e-1, 2.8e3, 3.0e5", "HSE06": "9.3e-3, 7.9e0, 1.7e4, 1.2e6", "fastest_over_slowest": "62, 27, 10, 6.2"}}, "routes_in_r²SCAN+rVV10": {"barrier for hopping, in the easiest direction": "Routes of this height span the whole plane. On the corrected potential one of them has 2 moves, of 2.1 and 2.1 Å, and advances by (1.8, -3.1) Å."}, "sites_and_saddles_in_r²SCAN+rVV10": {"lowest site": {"place": "the site above a chalcogen of the lower plane", "nearest_neighbours_A": "3 S at 2.31, 1 Hf at 2.84, 1 Hf at 2.88, 1 Hf at 2.89", "height_over_the_clean_slab's_outermost_atom_A": 0.63, "most_displaced_atom_of_the_slab": "S, by 0.19 Å", "adatom's_Bader_charge_e": 0.06, "adatom's_Hirshfeld_moment_muB": 0.71, "cell's_moment_muB": 1.0, "highest_filled_and_lowest_empty_level_at_the_sampled_k_points_from_the_vacuum_eV": {"r²SCAN+rVV10": [-5.76, -5.55], "HSE06+D3(BJ)": [-6.19, -4.95]}, "atoms_around_the_adatom_A": "Rh 0.00 0.00 0.00; S 0.01 2.24 -0.56; S 1.97 -1.08 -0.55; S -1.97 -1.08 -0.54; Hf 0.00 -2.03 -2.00; Hf -1.80 1.06 -1.99; Hf 1.80 1.06 -1.99; S 0.00 0.03 -3.49"}, "saddle of the hop": {"energy_over_the_lowest_site_eV": 0.839, "nearest_neighbours_A": "1 S at 2.26, 1 S at 2.32, 1 Hf at 2.48, 1 S at 2.89, 1 Hf at 2.96", "height_over_the_clean_slab's_outermost_atom_A": 0.32, "most_displaced_atom_of_the_slab": "S, by 0.87 Å", "adatom's_Bader_charge_e": -0.01, "adatom's_Hirshfeld_moment_muB": 0.7, "cell's_moment_muB": 1.0, "highest_filled_and_lowest_empty_level_at_the_sampled_k_points_from_the_vacuum_eV": {"r²SCAN+rVV10": [-6.29, -5.31], "HSE06+D3(BJ)": [-6.66, -4.85]}, "adatom's_rough_share_of_the_motion_along_the_path": 0.87, "atoms_around_the_adatom_A": "Rh 0.00 0.00 0.00; S -2.24 0.27 0.21; S 2.28 0.03 -0.45; Hf 0.40 -0.97 -2.24; S 0.28 -2.85 -0.44; Hf -1.58 2.03 -1.47; S 0.33 3.13 -0.21; Hf 2.06 2.15 -1.81; S 0.19 1.26 -3.29; Hf -3.44 -0.94 -1.60; S -1.67 -1.95 -3.18"}, "other site 1": {"energy_over_the_lowest_site_eV": 0.546, "place": "the site above Hf", "nearest_neighbours_A": "2 S at 2.34, 1 S at 2.35, 1 Hf at 2.48", "height_over_the_clean_slab's_outermost_atom_A": 0.84, "most_displaced_atom_of_the_slab": "Hf, by 0.20 Å", "adatom's_Bader_charge_e": 0.17, "adatom's_Hirshfeld_moment_muB": 0.76, "cell's_moment_muB": 1.0, "highest_filled_and_lowest_empty_level_at_the_sampled_k_points_from_the_vacuum_eV": {"r²SCAN+rVV10": [-5.39, -5.01]}, "atoms_around_the_adatom_A": "Rh 0.00 0.00 0.00; S -0.08 -2.19 -0.81; S -1.93 1.04 -0.81; S 1.91 1.12 -0.80; Hf -0.03 -0.01 -2.47; S 3.58 -2.10 -0.82; S -0.03 4.17 -0.82; Hf 3.61 0.01 -2.26; Hf 1.81 3.14 -2.27; Hf 1.78 -3.17 -2.25"}}, "clean_surface": {"band_edges_on_a_Γ_centred_3x3_mesh_from_the_vacuum_eV": {"r²SCAN+rVV10": [-6.71, -5.08], "HSE06+D3(BJ)": [-7.02, -4.89]}, "the_same_at_the_k_points_of_the_adatom's_runs,_which_can_miss_the_edges": {"r²SCAN+rVV10": [-6.71, -5.08], "HSE06+D3(BJ)": [-7.02, -4.89]}}, "free_atom": {"moment_muB": {"r²SCAN+rVV10": 3.0, "rev-vdW-DF2": 3.0, "PBEsol": 3.0, "HSE06+D3(BJ)": 3.0}}, "run_times": ["r²SCAN+rVV10 scan of a sheet's lattice constant in the DFT code (3 atoms): 15 s on 8 vCPUs (AMD EPYC).", "r²SCAN+rVV10 relaxation of a clean slab (48 atoms): 100 s on 16 vCPUs (AMD EPYC).", "search for sites and paths on the learned potential PET-MAD-S v1.6.0 (49 atoms): 174 s on 8 vCPUs (AMD EPYC).", "r²SCAN+rVV10 single points that steer the search in the DFT code, 6 runs (49 atoms): 16 to 26 s each on one H100.", "search for sites and paths on the learned potential PET-OMat-S v1.0.0, corrected to the DFT points so far, 3 runs (49 atoms): 100 to 233 s each on 8 vCPUs (AMD EPYC).", "r²SCAN+rVV10 points that settle a minimum, and its search for lower states, in the DFT code, 2 runs (49 atoms): 54 to 78 s each on one H100.", "r²SCAN+rVV10 points that settle a saddle, and its search for lower states, in the DFT code (49 atoms): 67 s on one H100.", "r²SCAN+rVV10 single point of a clean slab, with the search for lower states, in the DFT code (48 atoms): 96 s on 16 vCPUs (AMD EPYC).", "r²SCAN+rVV10 states of a free atom in the DFT code (1 atoms): 35 s on 8 vCPUs (AMD EPYC).", "r²SCAN+rVV10 single point of a clean slab, for its band edges, in the DFT code (48 atoms): 9 s on one H200.", "r²SCAN+rVV10 single points for the adatom's vibrations in the DFT code, 2 runs (49 atoms): 25 to 29 s each on one H100.", "rev-vdW-DF2 scan of a sheet's lattice constant in the DFT code (3 atoms): 22 s on 8 vCPUs (AMD EPYC).", "rev-vdW-DF2 relaxation of a clean slab, 2 runs (48 atoms): 21 to 74 s each on 16 vCPUs (AMD EPYC).", "rev-vdW-DF2 single point of a clean slab, with the search for lower states, in the DFT code (48 atoms): 48 s on 16 vCPUs (AMD EPYC).", "rev-vdW-DF2 states of a free atom in the DFT code (1 atoms): 26 s on 8 vCPUs (AMD EPYC).", "rev-vdW-DF2 points that settle a minimum, and its search for lower states, in the DFT code (49 atoms): 36 s on one H100.", "rev-vdW-DF2 points that settle a saddle, and its search for lower states, in the DFT code (49 atoms): 60 s on one H100.", "PBEsol scan of a sheet's lattice constant in the DFT code (3 atoms): 12 s on 8 vCPUs (AMD EPYC).", "PBEsol relaxation of a clean slab, 2 runs (48 atoms): 11 to 49 s each on 16 vCPUs (AMD EPYC).", "PBEsol single point of a clean slab, with the search for lower states, in the DFT code (48 atoms): 43 s on 16 vCPUs (AMD EPYC).", "PBEsol states of a free atom in the DFT code (1 atoms): 15 s on 8 vCPUs (AMD EPYC).", "PBEsol points that settle a minimum, and its search for lower states, in the DFT code (49 atoms): 33 s on one H100.", "PBEsol points that settle a saddle, and its search for lower states, in the DFT code (49 atoms): 45 s on one H100.", "HSE06+D3(BJ) single point of a clean slab, with the search for lower states, in the DFT code (48 atoms): 32 s on one H200.", "HSE06+D3(BJ) states of a free atom in the DFT code (1 atoms): 34 s on 8 vCPUs (AMD EPYC).", "HSE06+D3(BJ) single point of a clean slab, for its band edges, in the DFT code (48 atoms): 13 s on one H200.", "HSE06+D3(BJ) single points, with the search for lower states, in the DFT code (49 atoms): 69 s on one H100."]}